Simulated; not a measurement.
{"title": "Electromigration: the electrons' wind on Al as it jumps into a vacancy of AuAl2", "method": "Plane-wave PAW DFT, at 570 eV with a Fermi–Dirac smearing of 0.1 eV and no spin–orbit coupling, in a cell of 81 sites at the cold lattice. r²SCAN relaxed this named jump's ends, from shaken starts, and its path, by a nudged elastic band of five images that also tried three routes to the side, and searched its start and top for lower electronic states. Other routes through the crystal weren't searched here. On a spline through that band, and with no further relaxation, 11 images (half of them by symmetry) gave self-consistent Hamiltonians on 4×4×4 k-points, which the program projected on s, p and d orbitals on 2×2×2. The highest energy is that of a parabola through the top three. The wind is from our own script, and not from that program. It sets each Hamiltonian into the infinite crystal, solves for the scattered waves at the Fermi level (broadened by 0.06 eV) to all orders, fills them as a current would with one relaxation time for all, and sums their work on the atom and its yielding neighbours. Between images it interpolates the Hamiltonians by a cubic, and takes more points of that wherever the force peaks. PBEsol, RPBE and LAK take the same path, scaled to each one's own volume of the crystal, and start from the same spin state. This is a jump in the bulk, whereas atoms in a thin line mostly move along its boundaries and faces. LAK's energies aren't given.", "our tests": "From cells of 64 sites to ones of 108 or 125, r²SCAN's K changed by 1 to 11% for the own atoms of Al, Cu and Mo, by 9 µΩ·cm (over half of a value near zero) for Rh's, and by 40% for Ni in NiAl. From about 100 sites to twice as many, it changed by 7% for that jump and by 4% for one of Al in CuAl2. Twice as many images changed it by 2% or less for Mn in Cu and Nb in Al3Nb, by 3 and 12 µΩ·cm (17% and nearly all, of values near zero) for Ir in IrAl and Rh in RhSi, and by 6 to 48% for Co in Cu, Rh, Ir, W and Co2Si, whose electronic state seems to switch on the way. A band of 11 images changed it by at most 5% in five crooked jumps, and twice the broadening raised Mo's by 11%. On unrelaxed jumps in PBEsol, a rough second route through the program's own linear response gave the force at the top within about 15% in Cu and Al and 35% in Mo. The single relaxation time is untested, and matters most where electrons and holes nearly cancel.", "lab check": "This method missed its lab check. Against 14 firmly measured effective charges times resistivities, nearly all in noble or simple metals, the main method had the wrong sign in 1 (sodium, whose cold cell distorted), and erred by a factor of 1.7 on average, with a wrong sign counted as tenfold. Against 14 less certain ones it had the wrong sign in 4, and the factor was 3.3. In transition metals its sign was wrong in 3 of 4. Most measurements include the direct force, and laboratories differ severalfold. We found none for Ru, Mo, Rh, Ir, W or a compound.", "host": {"formula": "AuAl2", "structure": "fluorite", "space group": "Fm-3m (225)", "a, b and c in r²SCAN, Å": [6.012, 6.012, 6.012]}, "jump": {"sites": "from the Al site to another", "length, Å": 3.01, "in units of a, b and c": [0.0, 0.0, 0.5], "its path, in r²SCAN": "With its copies this jump leads through the whole crystal. The path bends 0.7 Å off the straight line."}, "result": {"about": "K is the current's work over the whole jump, divided by the jump's length, the charge e and the current density. It's negative where the atom is pushed along the electrons' flow, towards the anode, and K over the metal's resistivity is the wind's part of this jump's effective charge Z*. The field's direct force isn't in it. An element's measured Z* combines all the jumps that carry it through the crystal, and a solute's also has the flow of vacancies around it.", "the wind's coefficient K, in µΩ·cm, for a current along the jump": {"r²SCAN": -72, "PBEsol": -65, "RPBE": -73, "LAK": -81}, "K with the Fermi level 0.05 eV lower and higher, in r²SCAN": [-73, -70], "direction": "As calculated, with the current along the jump, the wind pushes it along the electrons' flow in each method, and their range is 22% of their mean.", "the size of its mean force at 10 MA/cm², in r²SCAN, eV/µm": 0.072, "the highest energy over the start, with no current, eV": {"r²SCAN": 1.06, "PBEsol": 0.96, "RPBE": 0.88}, "rates": {"about": "The common logarithm of (kT/h) exp(−E/kT), per second, for this jump once the vacancy is there, with the highest energy as E. The prefactor is assumed, so it may be a power of ten or two off. In our tests, larger cells changed such barriers by up to 7%, or by up to about 2.5 powers of ten at 105 °C.", "105 °C": {"r²SCAN": -1.2, "PBEsol": 0.1, "RPBE": 1.2}, "400 °C": {"r²SCAN": 5.2, "PBEsol": 6.0, "RPBE": 6.6}}}, "along the path, in r²SCAN": {"the atom's progress along the jump at each image, Å": [0.03, 0.29, 0.55, 0.83, 1.15, 1.5, 1.86, 2.18, 2.46, 2.72, 2.98], "energy at each image, eV": [0.0, 0.12, 0.41, 0.74, 0.98, 1.06, 0.98, 0.74, 0.41, 0.12, 0.0], "K in each stretch between images, µΩ·cm": [34, 2, -70, -126, -162, -162, -127, -70, 2, 34], "its nearest atoms in r²SCAN, Å": {"at the start": ["1 Au at 2.59", "1 Au at 2.60", "1 Au at 2.62", "1 Au at 2.63", "1 Al at 2.99", "2 Al at 3.00", "1 Al at 3.01", "1 Al at 3.02"], "at the top": ["2 Au at 2.44"]}, "the whole defect's resistivity, µΩ·cm per at.%": {"by our script, with Ziman's formula, along the jump": {"at the middle image": 12.9}}}, "series": ["The electrons' wind on the host atoms in conductors for wiring"], "structures, in r²SCAN": {"crystal": {"primitive vectors, Å": [[0.0, 3.0062, 3.0062], [3.0062, 0.0, 3.0062], [3.0062, 3.0062, 0.0]], "atoms, Å": ["Al 1.5031 1.5031 1.5031", "Al 4.5093 4.5093 4.5093", "Au 0 0 0"], "supercell, in primitive vectors": [[3, 0, 0], [0, 3, 0], [0, 0, 3]]}, "the jump's two sites, Å": [[1.5031, 1.5031, 1.5031], [1.5031, 1.5031, 4.5093]], "the atom and its nearest at the start, from its first site": ["Al 0.005 -0.001 0.027", "Au 1.519 -1.52 1.484", "Au -1.518 1.519 1.486", "Au 1.506 1.507 -1.511", "Au -1.504 -1.505 -1.51", "Al 2.991 0.016 0.011", "Al -0.018 -2.998 0.007", "Al 0.013 2.997 0.008", "Al -3 -0.014 0.008", "Al -0.006 0 -2.995", "Al 2.976 0 3.005", "Al 0.006 -2.978 3.004", "Al 0.006 2.978 3.006", "Al -2.978 0 3.005", "Al -3 -3.009 -0.003", "Al 3.016 3.008 -0.003"], "the atom and its nearest at the top, from its first site": ["Al 0.5 0.497 1.499", "Au 1.622 -1.668 1.502", "Au -1.665 1.622 1.507", "Al 3.037 -0.037 0.004", "Al -0.038 3.038 0.008", "Al 3.039 -0.034 3.001", "Al -0.03 3.038 3.006", "Au 1.492 1.492 -1.403", "Au 1.495 1.494 4.413", "Al -2.991 0.011 -0.01", "Al 0.017 -2.992 3.014", "Al 0.003 -2.992 -0.015", "Al 3.009 3.011 2.959", "Al -2.995 0.013 3.017", "Al 3.017 3.011 0.048", "Au -1.525 -1.522 -1.506", "Au -1.52 -1.522 4.511", "Au 4.546 1.489 1.502", "Au 1.49 4.547 1.502", "Al -0.008 -0.003 -2.945", "Al 0.007 0.002 5.955"]}, "run_times": ["r²SCAN relaxation of the perfect crystal (3 atoms): 7 s on 8 vCPUs (Intel Xeon).", "r²SCAN relaxations and nudged elastic band in the DFT code (80 atoms): 2,517 s on 16 vCPUs (Intel Xeon).", "r²SCAN single points along a jump, with their models in local orbitals, in the DFT code (80 atoms): 2,096 s on 16 vCPUs (Intel Xeon 6975P-C).", "PBEsol stresses of the perfect crystal, for its volume, in the DFT code (3 atoms): 10 s on 8 vCPUs (AMD EPYC).", "PBEsol single points along a jump, with their models in local orbitals, in the DFT code (80 atoms): 1,392 s on 16 vCPUs (Intel Xeon 6975P-C).", "RPBE stresses of the perfect crystal, for its volume, in the DFT code (3 atoms): 10 s on 8 vCPUs (AMD EPYC).", "RPBE single points along a jump, with their models in local orbitals, in the DFT code (80 atoms): 1,628 s on 16 vCPUs (Intel Xeon).", "LAK stresses of the perfect crystal, for its volume, in the DFT code (3 atoms): 8 s on 8 vCPUs (AMD EPYC).", "LAK single points along a jump, with their models in local orbitals, in the DFT code (80 atoms): 2,187 s on 16 vCPUs (AMD EPYC 9755).", "r²SCAN residual resistivity in the DFT code (80 atoms): 183 s on 16 vCPUs (AMD EPYC 9755)."]}